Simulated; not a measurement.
{"formula": "V2GeN", "space_group": "P6_3/mmc", "property": "electron–phonon coupling and superconductivity", "method": {"name": "An attempt at harmonic phonons and their coupling to the electrons by linear response in r²SCAN, without spin–orbit coupling, and then at the isotropic Eliashberg equations, with an assumed μ* of 0.13, the conventional value (arXiv:cond-mat/9604124), which we take at the phonons' root mean square energy", "program": "dft", "known_error": "In our tests on 39 superconductors it gave 0.3 to 5.5 times the measured transition temperature, and typically 1.3 times, on 20 its λ was typically 1.5 times the value inferred from experiment, and a few metals that hardly superconduct, or don't, got transitions of up to 12 K."}, "notes": ["Spin fluctuations are left out, and if they are strong here they would lower the transition, or remove it.", "In our test, V and two compounds of Ni got three to five times their measured transitions, and other crystals that are rich in V, Cr or Ni may too.", "The remaining notes are on the crystal's structure and ground state.", "r²SCAN can give a metal moments that are too large, or that the real one lacks, and can choose the wrong order."], "caution": "Some of these results are doubtful; see the notes after them.", "values": {"electron_phonon_coupling_lambda": null, "superconducting_temperature_K": null}, "structure": {"cell": {"a": 3.001, "c": 12.208}, "sites": [["V", "4f", "1/3", "2/3", 0.5852], ["Ge", "2c", "1/3", "2/3", 0.25], ["N", "2a", 0, 0, 0]], "relaxed_in": "r²SCAN", "starting_structure": "a calculated one, made by putting other elements into a structure from the Materials Project or the Crystallography Open Database and relaxing it with the learned potential PET-OMat"}, "ground_state": {"method": "r²SCAN", "program": "dft", "energy_above_hull_meV_per_atom": 48, "magnetic_order": "antiferromagnetic"}, "notes_on_the_results": {"notes": ["No value is given. The ground state has moments, which a run in PBEsol didn't keep, and this calculation is of the crystal without them.", "The run's numbers follow all the same. They may be far off.", "The DFT code relaxed the crystal again in r²SCAN, where its volume is 2.9% smaller. Linear response gave its harmonic phonons and their coupling to the electrons, on a mesh that stands for a supercell 12 Å wide. The electrons' smearing of 0.4 eV, with which the phonons were calculated, can hide a weak charge-density wave. For the sums over the Fermi surface, the phonons and their coupling were interpolated onto a much denser mesh.", "Coupling: λ = 0.84, with 0.93 states per eV per atom at r²SCAN's Fermi level. The density of states is averaged over much less than 0.1 eV, and a mean over that range differs from it. The phonons that couple have a logarithmic mean of 26.6 meV and a root mean square of 36.3 meV, so λ⟨ω²⟩ = 1104 meV². That product goes inversely as the mass of the atoms that move, so it weighs light atoms most, and compares the strength of scattering only between crystals of like masses. The highest phonon is 76.0 meV.", "Phonons under 26.3 meV give half of λ. By wavevector, the 45% of the zone that couples most strongly gives half. The three lowest of the 24 branches give 19%. By the atoms that move, V gives 0.44, Ge gives 0.24 and N gives 0.16.", "Transition: the isotropic Eliashberg equations give 12.0 K with an assumed repulsion of μ* = 0.13 at the phonons' root mean square energy, 15.3 K with 0.10 and 9.2 K with 0.16. McMillan's formula gives 13.0 K, and Allen and Dynes's 13.6 K.", "The anisotropic equations, which let the gap vary over the Fermi surface as it can in a clean crystal, and follow the density of states away from the Fermi level, give 14.2 K. At a quarter of that temperature, the middle 90% of the states at the Fermi level have gaps of 1.76 to 2.87 meV, a spread of 51% of their mean.", "The coupling makes the electrons 1 + λ = 1.84 times as heavy, and with that their heat capacity over the temperature is γ = 16.14 mJ/(mol K²) per formula unit. The bands alone give a plasma energy of E = 5.1 eV and a Fermi speed of v = 0.35 × 10⁶ m/s, in the mean over directions. Without defects, the London penetration depth is then ħc√(1 + λ)/E = 53 nm. Mitrović's fit gives a superconducting gap of Δ = 1.92 meV for the isotropic transition, and so a coherence length of ħv/(πΔ(1 + λ)) = 20.8 nm.", "With an eighth of the points on the mesh for the Fermi surface, λ comes out within 1%, and the transition 0.2 K higher. The full mesh's density of states is within 3% of the converged one. The phonons' own mesh wasn't refined. At q = (0, 0, 0.5) and q = (0.5, 0, 0.5) in the reciprocal axes of the cell that is given, where a distortion would double the primitive cell, the phonons are merely interpolated, so an instability there could be missed."]}, "run_times": {"this_property": ["r²SCAN single point, 2 runs (8 atoms): 7 s (128 k-points) and 21 s (1,156 k-points) on 4 vCPUs (Intel Xeon).", "r²SCAN relaxation (8 atoms, 432 k-points, 5 steps): 19 s on 4 vCPUs (Intel Xeon).", "r²SCAN DFPT electron–phonon coupling with its ground state, Boltzmann resistivity and Eliashberg equations (8 atoms, 432 k-points, 16-point q-mesh, 8,192-point fine k- and q-mesh): 7.7 min on 60 vCPUs (Intel Xeon).", "Together these used 7.7 vCPU-hours."]}}